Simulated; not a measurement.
{"formula": "Ni5(TeO3)4Cl2", "space_group": "C2/c", "property": "relaxed structure and formation energy", "method": {"name": "r²SCAN+U+rVV10 (U = 2.4 eV on Ni)", "program": "dft", "known_error": "On oxides and halides with a U in our tests, it missed measured formation enthalpies by 0.03 eV per atom and volumes by 2% on average. Its competing phases and elements may have used any of our builds. Put on one zero, their energies agreed within 0.13 meV per atom in nine of ten, but about one magnetic run in fifty ended in another state."}, "notes": ["A learned potential took the relaxation's first steps, and DFT finished it. No distortion of lower symmetry was looked for, except any that an order of spins or orbitals brings, so the crystal may be unstable against one.", "The values with spin–orbit coupling rest on a further run, with no atom moved and the spins started along c. All the others leave it out.", "The hull is built from a list of measured and predicted phases of these elements, in the same method. Most of those were relaxed by a learned potential and then loosely by DFT, which in a few left the potential's cell as it was.", "The energies of the metals with a U, and of O₂, F₂ and Cl₂, each have a shift that is fitted to measured formation enthalpies.", "A label such as Ni1 counts that element's sites, in the structure's order.", "The formation energy is relative to Ni's fitted energy, trigonal Te, Cl₂'s fitted energy and O₂'s fitted energy.", "Our list of phases has no other structure of this formula, so none was compared.", "In our tests on oxides of divalent Mn or Ni, the gap in r²SCAN with a U was mostly too narrow, by up to 1.8 eV.", "r²SCAN+U+rVV10 can choose the wrong magnetic order, or give one to a crystal that really has none."], "structure": {"cell": {"a": 19.303, "b": 5.229, "c": 16.206, "beta": 124.87}, "sites": [["Ni", "4e", 0, 0.2402, 0.25], ["Ni", "8f", 0.0087, 0.2196, 0.6211], ["Ni", "8f", 0.0909, 0.2139, 0.4723], ["Te", "8f", 0.1279, 0.3202, 0.1384], ["Te", "8f", 0.1501, 0.2908, 0.8793], ["Cl", "8f", 0.2394, 0.3047, 0.5949], ["O", "8f", 0.0414, 0.1661, 0.144], ["O", "8f", 0.0655, 0.4908, 0.3688], ["O", "8f", 0.0713, 0.3786, 0.5689], ["O", "8f", 0.0776, 0.0132, 0.8544], ["O", "8f", 0.0977, 0.1481, 0.0196], ["O", "8f", 0.117, 0.3382, 0.749]], "relaxed_in": "r²SCAN+U+rVV10 (U = 2.4 eV on Ni)", "before_relaxation": {"source": "a measured one from the Crystallography Open Database", "space_group": "C2/c", "cell": {"a": 19.567, "b": 5.246, "c": 16.308, "beta": 125.29}, "sites": [["Ni", "4e", 0, 0.2425, 0.25], ["Ni", "8f", 0.0095, 0.2191, 0.6213], ["Ni", "8f", 0.0911, 0.2158, 0.4735], ["Te", "8f", 0.1266, 0.3171, 0.1377], ["Te", "8f", 0.1479, 0.2879, 0.8797], ["Cl", "8f", 0.2379, 0.3085, 0.5937], ["O", "8f", 0.041, 0.1667, 0.1428], ["O", "8f", 0.0653, 0.4923, 0.3696], ["O", "8f", 0.0719, 0.3796, 0.5702], ["O", "8f", 0.0769, 0.0099, 0.8552], ["O", "8f", 0.0965, 0.1469, 0.0194], ["O", "8f", 0.116, 0.3377, 0.7506]]}}, "values": {"formation_energy_eV_per_atom": -1.181, "energy_above_hull_meV_per_atom": 11, "band_gap_eV": 3.2, "gap_is_direct": true, "least_direct_gap_eV": 3.2, "density_g_per_cm3": 5.28, "volume_Å3_per_atom": 14.59, "magnetic_order": "antiferromagnetic", "kind_of_order_is_decided_in_this_method": true, "net_moment_μB_per_formula_unit": 0.0, "formation_energy_with_spin_orbit_eV_per_atom": -1.172, "band_gap_with_spin_orbit_eV": 3.19, "dimensions_of_bonding": 2, "is_polar": false, "nearest_neighbours_Å": {"Te–O": 1.84, "Ni–O": 1.99, "Ni–Cl": 2.42}, "neighbours": {"Ni1": "6 O (2 at 1.99, 2 at 2.06 and 2 at 2.30 Å)", "Ni2": "6 O at 2.01 to 2.20 Å", "Ni3": "5 O at 2.00 to 2.15 Å and 1 Cl at 2.42 Å [NiO₅Cl octahedron, angles 71 to 109°]", "Te1 and Te2": "3 O at 1.84 to 1.92 Å [TeO₃ trigonal pyramid]", "Cl": "1 Ni at 2.42 Å", "O1, O2 and O4": "1 Te at 1.89 to 1.92 Å and 3 Ni at 1.99 to 2.30 Å", "O3 and O5": "1 Te at 1.88 to 1.89 Å and 2 Ni at 2.00 to 2.05 Å", "O6": "1 Te at 1.84 Å and 1 Ni at 2.02 Å (Te–O–Ni 128°)"}, "shortest_distances_of_other_pairs_Å": {"Ni–Ni": 2.79}, "lowest_mixture_of_other_formulas": [{"formula": "Ni2Te3O8", "space_group": "C2/c", "share_of_atoms": 0.754, "formation_energy_eV_per_atom": -1.214, "structure_is_from": "the Materials Project"}, {"formula": "NiCl2", "space_group": "R-3m", "share_of_atoms": 0.13, "formation_energy_eV_per_atom": -1.039, "structure_is_from": "the Materials Project"}, {"formula": "NiO", "space_group": "Fm-3m", "share_of_atoms": 0.116, "formation_energy_eV_per_atom": -1.23, "structure_is_from": "the Materials Project"}], "energy_above_that_mixture_meV_per_atom": 11}, "measured": ["Measured at an unlisted temperature: a = 19.567 Å, b = 5.246 Å, c = 16.308 Å and β = 125.29° (Chemistry of Materials 15, 68, 2003; COD 4002512). The relaxed volume is 1.8% smaller. In the measured cell, the relaxed fractional coordinates put every atom within 0.05 Å of its measured place.", "Measured: volume 14.85 Å³/atom (diffraction)."], "notes_on_the_results": {"notes": ["Through its 6 O, Ni1 shares faces with 2 Ni, edges with 2 Ni, and corners with 2 Ni (Ni–O–Ni 116°) and 6 Te. Through its 6 O, Ni2 shares a face with 1 Ni, edges with 1 Ni and 1 Te, and corners with 3 Ni (Ni–O–Ni 107 to 125°) and 4 Te. Through its 1 Cl and 5 O, Ni3 shares faces with 2 Ni, and corners with 2 Ni (Ni–O–Ni 107 to 125°) and 5 Te. Through its 3 O, Te1 shares corners with 7 Ni. Through its 3 O, Te2 shares an edge with 1 Ni, and corners with 5 Ni.", "The strongest bonds, judged by their lengths, form layers, and the shortest contact between those is Te–Cl at 3.19 Å.", "The relaxed crystal is itself among the listed phases, one from the Materials Project, and the Materials Project or the COD lists a sample in its space group.", "Occupations of the d shells' natural orbitals, out of 1 for each spin, with U = 2.4 eV on Ni: Ni1, majority 1.00 × 3, 0.99 × 2 and minority 1.00 × 2, 0.99, 0.15, 0.10; Ni2, majority 1.00 × 3, 0.99 × 2 and minority 1.00 × 2, 0.99, 0.15, 0.12; Ni3, majority 1.00 × 3, 0.99 × 2 and minority 1.00, 0.99 × 2, 0.14 × 2.", "The band gap is direct, at the zone-boundary point k = (1, 0, −0.5). The valence bands are as high at Γ, to within 0.01 eV. The conduction bands are as low at the zone-boundary point k = (0, 0, 0.5), to within 0.01 eV. Here k is in the reciprocal axes of the conventional cell."]}, "run_times": {"relaxation_and_ground_state": ["The learned potential PET-OMat, first guess at the structure, which DFT may not use (46 atoms): 10 s on 4 vCPUs (Intel Xeon).", "r²SCAN+U+rVV10 single point, 43 runs: from 21 s (46 atoms, 16 k-points, light settings) to 8.1 min (46 atoms, 16 k-points, spin-polarised, light settings) on 4 vCPUs, summing to 60 min.", "r²SCAN+U+rVV10 single point, 30 runs (spin-polarised, light settings): from 18 s to 62 s (both of those: 46 atoms, 16 k-points) on 16 vCPUs, summing to 14 min.", "r²SCAN+U+rVV10 single point, 8 runs (spin-polarised, light settings): from 4 s to 5 s (both of those: 46 atoms, 16 k-points) on one H100 GPU, summing to 37 s.", "r²SCAN+U+rVV10 relaxation, 3 runs (46 atoms, spin-polarised): from 57 s (24 k-points, 7 steps) to 2.5 min (81 k-points, 4 steps) on 16 vCPUs, summing to 5.0 min.", "r²SCAN+U+rVV10 relaxation, 2 runs (46 atoms, 81 k-points, spin-polarised): 6 s (2 steps) and 8 s (5 steps) on one H100 GPU.", "r²SCAN+U+rVV10 single point with band energies, 3 runs (46 atoms, spin-polarised): from 26 s (16 k-points, bands at 8 k-points) to 3.1 min (81 k-points, bands at 62 k-points) on 16 vCPUs, summing to 5.9 min.", "r²SCAN+U+rVV10+SOC single point with band energies (46 atoms, 16 k-points, bands at 8 k-points): 7 s on one H100 GPU.", "Together these used 11 vCPU-hours and 57 s of an H100."]}}